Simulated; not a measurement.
{"formula": "Ca2NiTe4O10Cl2", "space_group": "P-1", "property": "Bader charges", "method": {"name": "r²SCAN+U (U = 2.4 eV on Ni), with Bader's analysis of the density", "program": "our DFT code", "known_error": "In our tests on over 100 crystals, our DFT code's and VASP's mean charges of an element differed by 0.01 e in the median, and by about 0.3 e at most, in perchlorates, where our DFT code's match a calculation with all the electrons."}, "notes": ["A Bader charge is not an oxidation state: in a salt it's usually smaller, and in an alloy it also counts how the atoms share the space.", "Our own script averages the atoms' charges, and gives any maximum of the density on a bond between two like atoms of a non-metal or metalloid to those atoms.", "The values leave out spin–orbit coupling.", "The remaining notes are on the crystal's structure and ground state.", "In our tests on oxides of divalent Mn or Ni, the gap in r²SCAN with a U was mostly too narrow, by up to 1.8 eV.", "r²SCAN+U can choose the wrong magnetic order, or give one to a crystal that really has none."], "caution": "The crystal's structure or ground state is in some doubt; see the notes after the results.", "structure": {"cell": {"a": 5.497, "b": 7.191, "c": 8.737, "alpha": 70.41, "beta": 79.45, "gamma": 77.47}, "sites": [["Ca", "2i", 0.1688, 0.0995, 0.6052], ["Ni", "1a", 0, 0, 0], ["Te", "2i", 0.3903, 0.1811, 0.1095], ["Te", "2i", 0.3895, 0.5856, 0.6484], ["Cl", "2i", 0.1125, 0.6372, 0.1437], ["O", "2i", 0.1117, 0.0556, 0.1849], ["O", "2i", 0.1669, 0.7972, 0.5394], ["O", "2i", 0.3321, 0.3991, 0.5246], ["O", "2i", 0.3501, 0.0438, 0.8728], ["O", "2i", 0.4503, 0.1797, 0.3236]], "relaxed_in": "r²SCAN+U (U = 2.4 eV on Ni)", "starting_structure": "a calculated one from the Open Quantum Materials Database"}, "values": {"mean_charges_e": {"Ca": 1.66, "Ni": 1.29, "Te": 2.36, "Cl": -0.73, "O": -1.26}, "mean_basin_volumes_Å3": {"Ca": 12.0, "Ni": 9.1, "Te": 18.8, "Cl": 29.5, "O": 14.8}}, "ground_state": {"method": "r²SCAN+U", "program": "our DFT code", "energy_above_hull_meV_per_atom": 0, "magnetic_order": "ferromagnetic", "kind_of_order_is_decided_in_this_method": false}, "notes_on_the_results": {"notes": ["The remaining notes are on the crystal's structure and ground state.", "The magnetic order is undecided, since the lowest states are too close to rank with confidence.", "The gap depends on the order: in r²SCAN+U and on the same k-points, another state, with opposed spins and no net moment, has a gap that is 0.14 eV wider."]}, "run_times": {"this_property": ["Our DFT code, r²SCAN+U single point with Bader charges (19 atoms, 120 k-points, spin-polarised): 85 s on 16 vCPUs (AMD EPYC)."]}}